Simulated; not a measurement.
{"formula": "Rb2Pd3US6", "space_group": "Fmmm", "property": "band gap", "method": {"name": "HSE06, without phonons or spin–orbit coupling", "program": "dft", "known_error": "We have no test on such magnets, and in our tests on four magnetic dioxides of actinides HSE06 missed the measured gap by 0.3 eV on average."}, "notes": ["The least direct gap is taken within one spin.", "HSE06's band edges were sought on its k-mesh, at points where the ground state's bands lie at or near their edges, and where its own levels pointed to a narrower gap. So a place that symmetry doesn't fix is usually taken from those bands, and is only rough.", "Spin–orbit coupling, which is left out, splits a partly filled f shell, and may change this gap markedly.", "Coordinates of k are in the reciprocal axes of the conventional cell.", "The remaining notes are on the crystal's structure and ground state.", "A partly filled 5f shell has several states in r²SCAN, and a calculation can end in one that is up to 0.1 eV per atom above the lowest, with another gap and another ranking of the magnetic orders.", "The ground state's moments on uranium are the spins alone, without the orbital moments that spin–orbit coupling brings. The real moments on uranium, and their order, may be quite different, or they may vanish.", "r²SCAN puts the filled 5f levels of uranium too high and the empty ones too low, so the real gap may be much wider than r²SCAN's.", "r²SCAN can choose the wrong magnetic order, or give one to a crystal that really has none."], "caution": "The crystal's structure or ground state is in some doubt; see the notes after the results.", "structure": {"cell": {"a": 9.806, "b": 14.679, "c": 16.954}, "sites": [["Rb", "8f", 0.25, 0.25, 0.25], ["Rb", "8h", 0, 0.2022, 0], ["Pd", "8g", 0.3235, 0, 0], ["Pd", "16n", 0.1613, 0, 0.1582], ["U", "8i", 0, 0, 0.3326], ["S", "16m", 0, 0.109, 0.2006], ["S", "32p", 0.1922, 0.1099, 0.3992]], "relaxed_in": "r²SCAN", "starting_structure": "a measured one from the Crystallography Open Database"}, "values": {"band_gap_eV": 1.69, "gap_type": "indirect", "valence_top_at": "Γ", "conduction_bottom_at": "zone-boundary point k = (0, 1, 1)", "least_direct_gap_eV": 1.79, "least_direct_gap_at": "near k = (0.34, 0, 1)", "band_gap_with_spin_orbit_eV": null}, "ground_state": {"method": "r²SCAN", "program": "dft", "energy_above_hull_meV_per_atom": 0, "band_gap_eV": 0.11, "band_gap_with_spin_orbit_eV": 0.08, "magnetic_order": "ferromagnetic", "kind_of_order_is_decided_in_this_method": false}, "notes_on_the_results": {"notes": ["Both edges belong to the majority spin.", "HSE06 with spin–orbit coupling isn't set up here for magnets. The change that the coupling makes in r²SCAN would leave a gap of 1.66 eV, but what it does to this partly filled shell there needn't hold in HSE06.", "The remaining notes are on the crystal's structure and ground state.", "The magnetic order is undecided, since the lowest states are too close to rank with confidence."]}, "run_times": {"this_property": ["HSE06 single point with band energies, 2 runs (24 atoms, 3×3×3 k-mesh, bands at 7 k-points, spin-polarised): 12 min each on 32 vCPUs (AMD EPYC).", "PBEsol+U single point, 2 runs (24 atoms, 4 k-points, spin-polarised): 21 to 29 s each on 4 vCPUs (AMD EPYC).", "PBEsol+U search for the lowest filling of the orbitals (24 atoms, 4 k-points, spin-polarised, light settings): 9.4 min on 4 vCPUs (AMD EPYC).", "Together these used 13 vCPU-hours."]}}